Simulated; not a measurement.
{"formula": "SrGeO3", "space_group": "Pm-3m", "property": "relaxed structure and ground state", "method": {"name": "HSEsol", "program": "dft", "in_general": "The crystal is relaxed with density functional theory in a plane-wave PAW code, using HSEsol, a hybrid of PBEsol with a quarter of exact exchange at short range, with spin. DFT starts from a learned potential's guess (PET-MAD or PET-OMat) where that lies near the starting structure, and from the starting structure too where the guess goes far. A few collinear magnetic orders are tried wherever a moment survives, and the relaxation keeps the starting symmetry unless such an order lowers it. All this is at 0 K, for perfectly ordered crystals, without zero-point energy, spin–orbit coupling, a Hubbard U or long-range dispersion forces. Here r²SCAN relaxes each crystal first and searches its magnetic orders. HSEsol then relaxes it again on a coarser k-mesh, and its energy is corrected to the usual mesh by the change that r²SCAN shows between the two. In HSE06, where we tested it, that leaves an error of about 2 meV per atom in an insulator, and up to 20 in a metal. Where both functionals give a crystal no moments and a gap of over 0.15 eV, and r²SCAN shows that the coarser mesh displaces its structure, that is corrected in the same way.", "caveats": ["HSEsol keeps HSE06's screening length, which HSE06's authors chose partly by its agreement with 13 solids' measured band gaps, and this crystal may have been among them."]}, "values": {"volume_Å3_per_atom": 10.67, "density_g_per_cm3": 6.48, "formation_energy_eV_per_atom": -2.402, "band_gap_eV": 2.36, "least_direct_gap_eV": 3.1, "magnetic_order": "none"}, "structure": {"cell": {"a": 3.764}, "sites": [["Sr", "1a", 0, 0, 0], ["Ge", "1b", 0.5, 0.5, 0.5], ["O", "3c", 0, 0.5, 0.5]], "relaxed_in": "HSEsol", "starting_structure": "a measured one from the Crystallography Open Database", "before_relaxation": {"space_group": "Pm-3m", "cell": {"a": 3.797}, "sites": [["Sr", "1a", 0, 0, 0], ["Ge", "1b", 0.5, 0.5, 0.5], ["O", "3c", 0, 0.5, 0.5]]}}, "measured": ["Measured at 298 K: a = 3.797 Å (Nakatsuka et al., Journal of Mineralogical and Petrological Sciences 113, 280, 2018; COD 1551299). That crystal was made under high pressure. The relaxed volume is 2.6% smaller."], "notes_on_the_results": {"notes": ["Relaxed SrGeO₃: space group Pm-3m, 5 atoms in the primitive cell, 10.67 Å³ per atom, 6.48 g/cm³", "Neighbours: Sr has 12 O at 2.66 Å [SrO₁₂ cuboctahedron]. Ge has 6 O at 1.88 Å [GeO₆ octahedron]. O has 2 Ge at 1.88 Å (180° apart) and 4 Sr at 2.66 Å. The shortest Sr–Ge distance is 3.26 Å, Sr–Sr 3.76 Å and Ge–Ge 3.76 Å.", "Formation energy: −2.402 eV per atom, from fcc Sr (space group Fm-3m, ferromagnetic in the lowest state that our search found in HSEsol, unlike the real metal), Ge (space group Fd-3m) and O₂ molecules.", "Magnetism: no moments.", "r²SCAN had relaxed the crystal to 11.00 Å³ per atom.", "Band gap (HSEsol): 2.36 eV, indirect, from R to Γ. The least direct gap is 3.10 eV, at Γ. On this structure r²SCAN's gap is 1.36 eV, and its least direct gap is 2.13 eV."]}, "run_times": {"this_calculation": ["The learned potential PET-MAD, first guess at the structure, which DFT may not use (5 atoms): 11 s on 4 vCPUs (Intel Xeon).", "r²SCAN single point, 4 runs (5 atoms): from 4 s (256 k-points, spin-polarised) to 9 s (686 k-points) on 4 vCPUs, summing to 22 s.", "r²SCAN relaxation (5 atoms, 500 k-points, 6 steps): 5 s on 4 vCPUs (Intel Xeon 6975P-C).", "HSEsol relaxation (5 atoms, 128 k-points, 4 steps): 14 s on 16 vCPUs (AMD EPYC).", "r²SCAN single point with band energies, 2 runs (5 atoms, 256 k-points): 4 s (bands at 16 k-points) and 5 s (bands at 72 k-points) on 4 vCPUs (AMD EPYC).", "HSEsol single point (5 atoms, 256 k-points): 4 s on 16 vCPUs (AMD EPYC).", "Together these used 7.9 vCPU-minutes."]}}